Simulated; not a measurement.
{"subject": "ZnO with Lu on 2.78% of the Zn sites (1.2×10²¹ cm⁻³)", "series": ["Dopants on 2.78% of the Zn sites of ZnO (1.2×10²¹ cm⁻³)", "Lu on Zn in ZnO"], "host": {"name": "ZnO", "space_group": "P6_3mc", "conventional_vectors_ang": {"a": [3.235, 0.0, 0.0], "b": [-1.618, 2.802, 0.0], "c": [0.0, 0.0, 5.212]}, "about": "Its lattice was relaxed beforehand in our DFT code, with r²SCAN.", "conduction_edge_at": "Γ", "valence_edge_at": "Γ"}, "cell": {"about": "One neutral dopant in a periodic cell with the undoped lattice, so the dopants form an ordered array, all of them substitutional, with no pairs, clusters or compensating defects. It doesn't show whether so much can be dissolved, or how much of it would be active in a real sample. In particular, one neutral dopant can't form a negative DX centre by taking another's electron.", "formula": "Zn35O36Lu", "nearest_dopants_apart_ang": 9.7, "vectors_ang": [[9.706, 0.0, 0.0], [4.853, 8.406, 0.0], [0.0, 0.0, 10.423]]}, "structure": {"method": "r²SCAN in VASP 6.6.1 (our patched build), on a k-mesh of 3×3×3, through Γ, with our own optimiser. PBEsol first relaxed 6 starts with no symmetry in a cell of 72 atoms: the dopant on its site, with its neighbours moved out or in, with a bond broken in either of two ways, and shaken. r²SCAN then relaxed the lowest few there, each with the symmetry that it nearly had, and the best once more with no symmetry and a bond stretched. A form with less symmetry is taken only if it's lower by about 0.03 eV. In r²SCAN, a dopant whose valence differs from the replaced atom's began with a moment, and unless one is given lost it, or was lower without it. A hybrid's own relaxation, which wasn't run, might trap a carrier that this leaves free.", "site": "Zn site, beside 4 O", "point_group": "3m", "keeps_the_site's_symmetry": true, "dopant's_move_ang": 0.06, "bonds_ang": ["O 2.063", "O 2.063", "O 2.063", "O 2.082"], "the_replaced_atom's_bonds_ang": ["O 1.971", "O 1.971", "O 1.971", "O 1.978"], "atoms_near_the_dopant_ang": ["Lu 0.000 0.000 0.000", "O -1.709 -0.987 -0.600", "O 0.000 1.973 -0.600", "O 1.709 -0.987 -0.600", "O 0.000 0.000 2.082", "O 0.000 0.000 -3.039", "Zn -1.676 -0.968 -2.611", "Zn 0.000 1.936 -2.611", "Zn 1.676 -0.968 -2.611", "Zn 1.651 2.851 0.079", "Zn -1.643 -2.855 0.079", "Zn 3.294 0.004 0.079", "Zn 1.643 -2.855 0.079", "Zn -3.294 0.004 0.079", "Zn -1.651 2.851 0.079", "Zn -1.642 -0.948 2.745", "Zn 0.000 1.895 2.745", "Zn 1.641 -0.948 2.745", "O 3.225 1.862 -0.562", "O 0.000 -3.724 -0.562", "O -3.225 1.862 -0.562", "O 1.608 2.793 2.046", "O -1.615 -2.789 2.046", "O 3.223 -0.004 2.046", "O 1.615 -2.789 2.046", "O -3.223 -0.004 2.046", "O -1.608 2.793 2.046"]}, "lattice_strain": {"method": "r²SCAN in VASP 6.6.1 (our patched build): the doped cell's stress, less the undoped cell's and corrected for the plane waves' cutoff and the forces left on its atoms, over the host's stiffness. This is the strain that would free the cell, to first order, averaged over the dopant's orientations. It includes the free carriers' own effect. The bands below are at the undoped lattice, and the gap's further change is the undoped host's under this strain, in r²SCAN.", "known_error": "Against measured lattices, for 17 dopants in Si, Ge, diamond, GaAs, GaSb and two oxides, the median error in the strain over the dopants' density was 0.25 Å³, or 9%, with every sign right, which passed our check. In those oxides, Nb's in SrTiO₃ was 1% too large, and Sn's in In₂O₃ 37% too small. It has no layered host.", "mean_linear_strain_percent": 0.416, "by_axis_percent": {"across c": 0.519, "along c": 0.212}, "linear_strain_over_the_dopants'_density_ang3": 3.54, "gap's_further_change_eV": -0.015}, "bands": {"method": "Each method is a self-consistent run in VASP 6.6.1 (our patched build) on the structure above, with a Gaussian smearing of 0.08 eV and no spin–orbit coupling. Our own script unfolds its orbitals by projecting them on the host's Bloch states. A doped cell's band edge is where most of the weight of the host's edge state has gone, so the dopant's own states may lie in the gap beyond it. Where the dopant splits degenerate states, an edge or valley is the mean of those that fold onto one k-point of the cell. Changes are from the same cell with no dopant, and an edge's own shift is against the mean potential at the cores of the host's atoms beyond the dopant's neighbours. A share on an atom is that of the weight within all the atoms' spheres. Carriers count as free where over half of their orbital (or 35%, if that gives a whole number of them) lies on the host's few states nearest the edge, or nearly all on its nearest dozen, and the edge itself holds some. Two filled orbitals that share one such state evenly count as one. The plane waves reach 430 eV, with the PAW files Lu_3, O_GW and Zn_GW. The undoped host's Fermi surface for that many carriers comes from fine k-meshes of its primitive cell, in the same method, at 0 K, and gives the rigid bands' values. The unfolded band's shift and slope at one pair of k-points then give the values with the dopant, and those with the same carriers in a uniform background in its place. Those points lie away from the array's Bragg planes, on HSE06's surface for the nearest of 0.5, 1, 2 or 3 carriers in the cell. An ordered array also slows an orbital just by mixing in the host's states that it folds nearby, as a random alloy wouldn't. So the slope is divided by that which the same mixture of up to 14 of the nearest would have in the rigid bands. The Fermi level and the edges keep the array's repulsion between those states, except among nearly level ones, whose mean is taken. The optical mass is ne²/ε₀ωp², with ωp unscreened, so a measured plasma edge lies lower by about √ε∞. It has no enhancement by phonons. None of these functionals has the carriers' dynamical screening, which narrows a real doped crystal's gap, and only the hybrid has part of their exchange. The absorption edge is the lowest vertical transition that the carriers don't block, whether or not it's allowed, with no excitons or band tails. The band that holds no carriers is taken to shift as its edge does. The array folds host states near the conduction edge onto each other, and the dopant's self-consistent potential mixes them. The scattering potential is the root-mean-square matrix element between those that first become nearly level, about 1.05 eV from the edge and 0.60 Å⁻¹ apart, times the cell's volume. Where a second band is nearly level at the same wavevector, the mean includes the element with it too, which may be zero by symmetry. In the Born approximation the rate of scattering between them goes as its square. It isn't a mobility, and says nothing of scattering between other states. It's left out where the dopant mixes them strongly with further levels.", "known_error": "The masses missed our check against measured plasma energies: for 10 pairs of host and dopant, HSE06's median error was 32%, and the meta-GGAs' 19 to 34%. In HSE06, Mo in In₂O₃ got no mass, and counts as a miss. P in Ge was within 1%, Sn in In₂O₃ about 10% too light, C in GaAs 45% too heavy, and Nb in SrTiO₃ 65% too light. Two labs' masses for Al in ZnO themselves differ by a factor of 1.8. The rise of the absorption edge, or of the Fermi level over the valence edge, missed our check: for 10 donors in oxides and GaN, HSE06's was always above the measured one, by a median of 0.24 eV, or 82%, and the meta-GGAs' by 0.23 to 0.29 eV. It had the right order in 39 of the 41 pairs of one lab's samples that differ by over 0.05 eV. The gap's narrowing by carriers missed our check: for Si in β-Ga₂O₃ and Zn in GaAs, HSE06 gave only about 12% of that inferred from measurements, and the meta-GGAs about 5%. In our tests on F in ZnO and Al in Si, a cutoff of 620 eV with finer grids moved the meta-GGAs' change of gap, Fermi level and mass by at most 1%. For Al in 54 atoms of Si, a finer k-mesh moved HSE06's by 3%, 1% and under 1%. The array's shape matters. For 147 dopants in two shapes of cell, scaled to one concentration, r²SCAN's change of gap differed by a median of 0.012 eV (28% of it), and for one in ten by over 0.04 eV, or more than its own size. Between two shapes of cell, for 120 donors and acceptors in r²SCAN, the dopant's effect on the Fermi level differed by a median of 0.006 eV (2% of its depth), and for one in ten by over 0.04 eV (9%). Its effect on the mass differed by under 4% of the mass for nine in ten.", "HSE06, a screened hybrid": {"k_mesh": "2×2×2, shifted off Γ", "spin": "It was run without spin.", "outcome": "Each dopant gives 1 free electron to the host's conduction band, or 1.2×10²¹ cm⁻³.", "undoped_gap_eV": 2.514, "gap_change_eV": -0.092, "conduction_edge": {"shift_eV": -0.122, "weight_kept_percent": 99, "on_the_dopant_percent": 2.0}, "valence_edge": {"shift_eV": -0.03, "weight_kept_percent": 90, "on_the_dopant_percent": 0.1}, "free_electrons": {"with_the_dopant": {"fermi_level_above_the_conduction_edge_eV": 1.197, "fermi_level_above_the_valence_edge_eV": 3.618, "absorption_edge's_rise_eV": 1.245, "optical_mass_in_electron_masses": 0.438, "unscreened_plasma_energy_eV": 1.92}, "undoped_in_a_uniform_background": {"gap_change_eV": -0.136, "fermi_level_above_the_conduction_edge_eV": 1.214, "absorption_edge's_rise_eV": 1.219, "optical_mass_in_electron_masses": 0.437, "unscreened_plasma_energy_eV": 1.93}, "undoped_with_rigid_bands": {"fermi_level_above_the_conduction_edge_eV": 1.175, "absorption_edge's_rise_eV": 1.316, "optical_mass_in_electron_masses": 0.447, "optical_mass_by_axis": {"across c": 0.453, "along c": 0.435}, "unscreened_plasma_energy_eV": 1.9, "states_at_the_fermi_level_per_eV_cm3": 1.9e+21}}, "band_at_the_fermi_surface": {"slope_over_the_undoped_band's": 1.02, "with_only_the_seven_nearest_put_down_to_the_array": 1.02, "with_the_array's_own_slowing": 1.02, "weight_kept_percent": 99, "on_the_dopant_percent": 1.6, "mostly_in_its_shell": "s", "on_the_replaced_atom_when_undoped_percent": 1.3}, "scattering_potential_for_electrons_eV_ang3": 28.0}, "r²SCAN, a meta-GGA": {"k_mesh": "4×4×4, shifted off Γ", "spin": "It was run without spin.", "outcome": "Each dopant gives 1 free electron to the host's conduction band, or 1.2×10²¹ cm⁻³.", "undoped_gap_eV": 1.232, "gap_change_eV": 0.021, "conduction_edge": {"shift_eV": -0.003, "weight_kept_percent": 99, "on_the_dopant_percent": 2.0}, "valence_edge": {"shift_eV": -0.024, "weight_kept_percent": 90, "on_the_dopant_percent": 0.1}, "free_electrons": {"with_the_dopant": {"fermi_level_above_the_conduction_edge_eV": 1.2, "fermi_level_above_the_valence_edge_eV": 2.453, "absorption_edge's_rise_eV": 1.355, "optical_mass_in_electron_masses": 0.47, "unscreened_plasma_energy_eV": 1.86}, "undoped_in_a_uniform_background": {"gap_change_eV": -0.025, "fermi_level_above_the_conduction_edge_eV": 1.222, "absorption_edge's_rise_eV": 1.332, "optical_mass_in_electron_masses": 0.469, "unscreened_plasma_energy_eV": 1.86}, "undoped_with_rigid_bands": {"fermi_level_above_the_conduction_edge_eV": 1.216, "absorption_edge's_rise_eV": 1.35, "optical_mass_in_electron_masses": 0.47, "optical_mass_by_axis": {"across c": 0.477, "along c": 0.457}, "unscreened_plasma_energy_eV": 1.86, "states_at_the_fermi_level_per_eV_cm3": 2e+21}, "rigid_bands'_change_with_spin_orbit_coupling": {"fermi_level's_depth_eV": 0.001, "optical_mass_percent": 0}}, "band_at_the_fermi_surface": {"slope_over_the_undoped_band's": 1.0, "with_only_the_seven_nearest_put_down_to_the_array": 1.0, "with_the_array's_own_slowing": 1.0, "weight_kept_percent": 99, "on_the_dopant_percent": 1.4, "mostly_in_its_shell": "s", "on_the_replaced_atom_when_undoped_percent": 1.2}, "scattering_potential_for_electrons_eV_ang3": 21.0}, "TASK, a meta-GGA made for band gaps": {"k_mesh": "4×4×4, shifted off Γ", "spin": "It was run without spin.", "outcome": "Each dopant gives 1 free electron to the host's conduction band, or 1.2×10²¹ cm⁻³.", "undoped_gap_eV": 2.069, "gap_change_eV": -0.017, "conduction_edge": {"shift_eV": -0.035, "weight_kept_percent": 99, "on_the_dopant_percent": 1.7}, "valence_edge": {"shift_eV": -0.019, "weight_kept_percent": 90, "on_the_dopant_percent": 0.1}, "free_electrons": {"with_the_dopant": {"fermi_level_above_the_conduction_edge_eV": 1.129, "fermi_level_above_the_valence_edge_eV": 3.181, "absorption_edge's_rise_eV": 1.251, "optical_mass_in_electron_masses": 0.46, "unscreened_plasma_energy_eV": 1.88}, "undoped_in_a_uniform_background": {"gap_change_eV": -0.068, "fermi_level_above_the_conduction_edge_eV": 1.15, "absorption_edge's_rise_eV": 1.22, "optical_mass_in_electron_masses": 0.458, "unscreened_plasma_energy_eV": 1.88}, "undoped_with_rigid_bands": {"fermi_level_above_the_conduction_edge_eV": 1.139, "absorption_edge's_rise_eV": 1.277, "optical_mass_in_electron_masses": 0.46, "optical_mass_by_axis": {"across c": 0.467, "along c": 0.446}, "unscreened_plasma_energy_eV": 1.88, "states_at_the_fermi_level_per_eV_cm3": 2e+21}}, "band_at_the_fermi_surface": {"slope_over_the_undoped_band's": 1.0, "with_only_the_seven_nearest_put_down_to_the_array": 1.0, "with_the_array's_own_slowing": 1.0, "weight_kept_percent": 98, "on_the_dopant_percent": 1.3, "mostly_in_its_shell": "s", "on_the_replaced_atom_when_undoped_percent": 1.2}, "scattering_potential_for_electrons_eV_ang3": 29.0}, "LAK, a meta-GGA made for gaps and bonding": {"k_mesh": "4×4×4, shifted off Γ", "spin": "It was run without spin.", "outcome": "Each dopant gives 1 free electron to the host's conduction band, or 1.2×10²¹ cm⁻³.", "undoped_gap_eV": 1.465, "gap_change_eV": 0.031, "conduction_edge": {"shift_eV": 0.007, "weight_kept_percent": 99, "on_the_dopant_percent": 2.0}, "valence_edge": {"shift_eV": -0.023, "weight_kept_percent": 90, "on_the_dopant_percent": 0.1}, "free_electrons": {"with_the_dopant": {"fermi_level_above_the_conduction_edge_eV": 1.165, "fermi_level_above_the_valence_edge_eV": 2.66, "absorption_edge's_rise_eV": 1.329, "optical_mass_in_electron_masses": 0.47, "unscreened_plasma_energy_eV": 1.86}, "undoped_in_a_uniform_background": {"gap_change_eV": -0.009, "fermi_level_above_the_conduction_edge_eV": 1.185, "absorption_edge's_rise_eV": 1.309, "optical_mass_in_electron_masses": 0.469, "unscreened_plasma_energy_eV": 1.86}, "undoped_with_rigid_bands": {"fermi_level_above_the_conduction_edge_eV": 1.181, "absorption_edge's_rise_eV": 1.315, "optical_mass_in_electron_masses": 0.469, "optical_mass_by_axis": {"across c": 0.475, "along c": 0.458}, "unscreened_plasma_energy_eV": 1.86, "states_at_the_fermi_level_per_eV_cm3": 2e+21}}, "band_at_the_fermi_surface": {"slope_over_the_undoped_band's": 1.0, "with_only_the_seven_nearest_put_down_to_the_array": 1.0, "with_the_array's_own_slowing": 1.0, "weight_kept_percent": 99, "on_the_dopant_percent": 1.5, "mostly_in_its_shell": "s", "on_the_replaced_atom_when_undoped_percent": 1.2}, "scattering_potential_for_electrons_eV_ang3": 22.0}, "agreement": "The methods agree on the number of free carriers. At the undoped lattice the gap narrows in HSE06 and TASK, and widens in r²SCAN and LAK. Against the rigid bands', the optical mass changes by no more than 8% in HSE06, r²SCAN, TASK and LAK."}, "run_times": ["PBEsol relaxation of a doped cell in VASP, 6 runs (72 atoms): 594 to 1,218 s each on 8 vCPUs (AMD EPYC).", "r²SCAN relaxation of a doped cell in VASP, 2 runs (72 atoms): 1,651 to 3,200 s each on 32 vCPUs (AMD EPYC).", "r²SCAN bands of the doped cell in VASP (72 atoms): 753 s on 32 vCPUs (Intel Xeon).", "r²SCAN stress of the doped cell in VASP (72 atoms): 1,299 s on 16 vCPUs (AMD EPYC).", "r²SCAN stress of the undoped cell in VASP (72 atoms): 1,327 s on 16 vCPUs (AMD EPYC).", "r²SCAN bands of the undoped cell in VASP (72 atoms): 397 s on 32 vCPUs (AMD EPYC).", "r²SCAN bands of the undoped cell with carriers in a uniform background in VASP (72 atoms): 631 s on 32 vCPUs (AMD EPYC).", "TASK bands of the doped cell in VASP (72 atoms): 1,198 s on 32 vCPUs (AMD EPYC).", "TASK bands of the undoped cell in VASP (72 atoms): 701 s on 32 vCPUs (AMD EPYC).", "TASK bands of the undoped cell with carriers in a uniform background in VASP (72 atoms): 795 s on 32 vCPUs (AMD EPYC).", "LAK bands of the doped cell in VASP (72 atoms): 1,158 s on 32 vCPUs (AMD EPYC).", "LAK bands of the undoped cell in VASP (72 atoms): 556 s on 32 vCPUs (AMD EPYC).", "LAK bands of the undoped cell with carriers in a uniform background in VASP (72 atoms): 616 s on 32 vCPUs (AMD EPYC).", "HSE06 bands of the doped cell in VASP (72 atoms): 4,729 s on 32 vCPUs (AMD EPYC).", "HSE06 bands of the undoped cell in VASP (72 atoms): 3,887 s on 32 vCPUs (Intel Xeon).", "HSE06 bands of the undoped cell with carriers in a uniform background in VASP (72 atoms): 5,022 s on 32 vCPUs (AMD EPYC)."]}